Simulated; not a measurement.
{"fragment": "Si2Cl6", "formula": "Si2Cl6", "covered_by": "Mo*, 24 in the cell, or 17.7 a nm²", "face": "Mo₃Si(110)", "about": "Part of a network of reactions for the thermal atomic layer deposition of Mo3Si on itself. The slab was cut from the crystal at rev-vdW-DF2's lattice (a = 4.891 Å), and is 6.7 Å thick, with its lowest 44% of atoms held and Si outermost. In rev-vdW-DF2 it had the lowest surface energy of 15 endings of 5 low-index faces that aren't polar, each in its smallest cell, at chemical potentials midway between those of the film's equilibria with its two neighbouring solids. In rev-vdW-DF2's tests of this slab with Cl, CO and an adatom, a finer k-mesh than the energies' moved an energy of adsorption by up to 0.008 eV (0.5%), a wider cell (where the site was the same) by 0.005 eV (0.3%), and more held layers by 0.05 eV (3.1%), where the percentages are of those energies' mean size.", "method": "Plane-wave PAW DFT in our DFT code. rev-vdW-DF2 made the structures and vibrations, from starts that learned potentials proposed, and r²SCAN+rVV10, optB88-vdW and RPBE are single points on those structures. optB88-vdW is close kin to rev-vdW-DF2, so their agreement shows little. RPBE has no dispersion, so it binds large fragments too weakly, to the slab and to each other. A star marks what is adsorbed. Energies are electronic, with no zero-point energy unless they say so. PET-MAD ran with D3 dispersion. The slab is Mo48Si24, with its lowest 32 atoms held, in a cell of 1.35 nm² by 27.5 Å, with a dipole correction. Its k-mesh is 2×2 shifted for structures and 3×3 shifted for energies, which are extrapolated from a Gaussian smearing of 0.2 eV. Each energy had a search for lower electronic states. rev-vdW-DF2's also tested for a magnet, and the other methods have spin only where it found one. In a bond or a structure the slab's atoms are marked (s) and the layer's (l), and z is from the slab's highest atom under the layer alone. Atoms count as bonded within 1.22 times the sum of their covalent radii plus 0.1 Å, and hollows of different stacking aren't told apart. The layer serves as the surface. Its atoms stay near their places in the lowest arrangement found in which all touch the slab, and none of the slab's moves by over about 1.8 Å. Each energy is taken against that layer alone. Whatever the equation names is added to the whole layer. Whether such a layer would form, or last at a process's temperature, isn't tested here.", "the_layer_alone_in_rev-vdW-DF2": {"copies_by_their_bonds": {"Mo to 3 Mo and 3 Si": 8, "Mo to 2 Mo and 2 Si": 8, "Mo to 1 Si": 8}, "contacts_of_bonding_length_between_copies": {"Mo–Mo": 80}}, "known_errors": ["Against 9 binding energies of H, O and small molecules on Ru, Rh and Ir, derived from measurements, the mean absolute error was 0.33 eV (29% of the mean size) in rev-vdW-DF2, 0.49 (43%) in r²SCAN+rVV10, 0.33 (29%) in optB88-vdW and 0.29 (25%) in RPBE. In rev-vdW-DF2, all of them were too strong. RPBE's error is mostly that of NH₃ and two alkanes, which it binds too weakly or not at all. In rev-vdW-DF2, 7 differences between them of over 0.2 eV (0.61 on average) were 25% off, and 100% had the right sign. So rev-vdW-DF2 missed our pass mark (0.2 eV and 25%, with differences under 50% off and 85% right in sign). Trends between faces are barely tested. No measured case had a halogen, a precursor or a large ligand, or was on Mo or a compound.", "That check is of clean faces. Among spectators only two values were checked, water's binding among O on Ru and CO's barrier to burning among O on Rh (with 0.44 of a layer, against the measured 0.5), and the mean absolute error was 0.18 eV (20% of the mean size) in rev-vdW-DF2, 0.33 (37%) in r²SCAN+rVV10, 0.18 (21%) in optB88-vdW and 0.27 (30%) in RPBE. These are too few for a pass.", "A lower arrangement may exist. A fragment that is no step's reactant has seldom had such a start.", "Of 161 random states and tops on covered faces, a search twice as long from another seed found one lower by over 0.1 eV for 29 (18%), by 1.12 eV at most, and only a higher one for 25. It found one for 1 of the 2 that had none.", "In 14 random cases with no spin in the narrower cells, VASP's r²SCAN+rVV10 gave the saddles' heights over their two ends within 0.008 eV of this program's on average (1.0% of their mean size), and 0.04 eV at worst."], "search": "The learned potential PET-MAD relaxed 112 starts, and then 96 changes to the lowest. The starts brought the free molecule down onto the layer, so a lower form may lie behind a barrier. Another learned potential relaxed the lowest again, with more starts. DFT relaxed 5 of the proposed structures.", "run_times": ["a search for a fragment's layers with the learned potential PET-MAD (100 atoms): 3,486 s on 16 vCPUs (AMD EPYC).", "anneals by molecular dynamics, and relaxations with a learned potential, and not DFT (96 atoms): 92 s on one shared H100.", "relaxations with a learned potential, and not DFT, 2 runs (96 to 104 atoms): 1 to 32 s each on one shared H100.", "rev-vdW-DF2 relaxation of a slab in our DFT code, 9 runs (96 to 104 atoms): 214 to 1,866 s each on 16 vCPUs (AMD EPYC, Intel Xeon).", "rev-vdW-DF2 single point on a slab in our DFT code, with a search for lower electronic states, 3 runs (96 atoms): 47 to 643 s each on 16 vCPUs (AMD EPYC, Intel Xeon).", "a search for a fragment's poses with the learned potential PET-MAD (104 atoms): 2,652 s on 16 vCPUs (Intel Xeon).", "r²SCAN+rVV10 single point on a slab in our DFT code, with a search for lower electronic states (96 atoms): 383 s on 16 vCPUs (Intel Xeon).", "optB88-vdW single point on a slab in our DFT code, with a search for lower electronic states (96 atoms): 114 s on 16 vCPUs (Intel Xeon).", "RPBE single point on a slab in our DFT code, with a search for lower electronic states (96 atoms): 61 s on 16 vCPUs (AMD EPYC)."]}